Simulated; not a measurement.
{"material": "amorphous As₄₅Te₂₉Se₂₆", "nominal_atomic_percent": {"As": 45.0, "Se": 26.0, "Te": 29.0}, "how_its_cells_were_made": "A learned potential (a NEP) cooled 6 melts of about 99 atoms (starting temperature 1200 K) at 0.7 K/ps, under 0.3 GPa, and another, PET-MAD, annealed them. VASP, in r²SCAN+rVV10 without spin, then relaxed each glass's atoms and volume at 0 K. The melts were cooled under a load, which was chosen to bring six trial glasses near their measured densities. So fast a quench leaves more disorder than a real glass has, and the composition may really crystallise or unmix.", "cell": "Number 1 of 6. One cell's values scatter about the glass's.", "atoms_in_the_cell": {"As": 44, "Se": 25, "Te": 28}, "structure": {"method": "A learned potential's quench, last relaxed in r²SCAN+rVV10 by our DFT code.", "cubic_cell_side_angstrom": 14.323, "positions_angstrom": {"As": [[10.35, 11.73, 13.67], [3.02, 2.35, 8.69], [2.17, 0.17, 7.81], [1.03, 14.0, 13.12], [1.97, 10.6, 3.96], [2.45, 1.68, 11.02], [1.25, 13.84, 4.49], [11.09, 3.2, 0.05], [1.22, 3.2, 0.42], [12.32, 3.5, 2.99], [5.63, 8.84, 13.55], [9.79, 8.23, 5.29], [12.13, 10.52, 8.27], [3.12, 6.78, 9.64], [1.55, 8.89, 6.96], [7.26, 1.19, 8.87], [12.53, 5.99, 3.01], [5.81, 13.54, 8.18], [4.08, 10.68, 9.64], [5.51, 8.22, 7.55], [6.38, 9.52, 4.84], [4.83, 3.73, 1.34], [8.13, 3.26, 5.92], [3.7, 7.49, 14.32], [5.28, 2.41, 3.39], [0.57, 1.15, 6.25], [10.59, 4.73, 10.85], [4.42, 0.2, 10.79], [10.1, 11.41, 11.11], [11.39, 0.81, 5.63], [12.65, 5.84, 13.07], [10.28, 0.89, 0.69], [7.69, 14.01, 12.69], [5.05, 8.38, 10.03], [0.93, 1.82, 2.51], [6.29, 5.03, 12.9], [0.04, 9.38, 1.06], [8.53, 4.08, 9.6], [9.97, 3.88, 2.13], [10.07, 7.88, 12.97], [14.12, 3.17, 10.61], [14.28, 11.75, 4.82], [11.99, 12.11, 1.54], [3.42, 2.09, 0.1]], "Se": [[12.31, 8.1, 8.45], [11.8, 2.95, 9.85], [4.78, 8.67, 3.31], [12.98, 0.23, 7.34], [12.38, 0.13, 1.75], [0.99, 14.08, 10.71], [6.01, 1.97, 10.85], [4.42, 10.32, 7.14], [8.75, 9.56, 7.04], [6.2, 2.6, 7.21], [6.37, 11.85, 4.09], [9.76, 0.69, 7.39], [8.12, 8.44, 3.59], [9.37, 3.73, 12.75], [8.01, 12.1, 14.1], [12.48, 11.14, 10.59], [12.38, 8.06, 12.24], [9.96, 9.43, 0.42], [10.34, 6.27, 2.06], [2.95, 0.58, 1.93], [1.09, 8.53, 3.05], [14.08, 1.79, 13.44], [0.1, 5.41, 11.48], [6.93, 0.88, 2.44], [13.89, 12.18, 13.4]], "Te": [[7.31, 1.8, 0.07], [1.35, 8.78, 9.55], [8.97, 9.09, 10.91], [6.62, 11.7, 9.82], [8.96, 5.36, 7.38], [1.01, 3.97, 8.33], [7.48, 13.36, 5.92], [3.15, 5.35, 2.55], [3.47, 6.53, 6.99], [3.69, 5.4, 12.61], [6.93, 6.79, 0.41], [7.02, 6.04, 10.54], [4.84, 13.54, 13.2], [10.59, 0.11, 12.56], [10.05, 11.82, 3.27], [9.66, 12.0, 7.18], [3.59, 13.73, 5.73], [11.86, 3.41, 5.55], [6.58, 4.62, 4.28], [3.47, 11.09, 12.71], [1.77, 3.64, 4.24], [13.51, 7.6, 6.29], [0.26, 11.32, 7.49], [0.99, 11.8, 1.66], [14.13, 6.26, 0.94], [11.67, 9.83, 4.36], [1.59, 8.65, 13.22], [4.49, 10.23, 1.2]]}}, "density": {"method": "The volume that VASP's r²SCAN+rVV10 gave after the learned potential's quench.", "known_error": "It was about 4% under the measured density in 32 chalcogenide glasses and films.", "g_per_cm3": 5.0}, "thermal_conductivity": {"method": "Calculated by the harmonic theory of Allen and Feldman, in r²SCAN+rVV10 without spin, by our plane-wave PAW DFT code. That relaxed the cell's atoms again at its volume, to 0.003 eV/Å, and found its force constants by perturbation theory, at 300 eV and Γ. They were interpolated to 4×4×4 wavevectors, with the long-ranged forces of the Born charges. A mode's diffusivity sums its couplings to the others by the heat flux, and we gave that sum's delta function a Gaussian's standard deviation of 0.35 meV, which is four spacings of the lower half of the modes. The modes have Bose–Einstein statistics, and the structure is frozen at every temperature. Anharmonicity, the long free paths of sound waves, any electrons' heat and a film's interfaces are left out.", "known_error": "It usually reads low, and it failed its check on changes. For about 35 chalcogenide glasses and films at room temperature, it gave a median of about 0.75 of the measured value, and 0.6 to 1.15 for eight in ten. Most bulk selenides read about 0.7, as did Ge₂Sb₂Te₅, the best-measured film, while one laboratory's films and two Te-rich glasses mostly read high. It followed the changes among bulk Ge–Ga–Se glasses, but among like tellurides it did worse than assuming none. Other temperatures are unchecked, and many such glasses soften or crystallise below 600 K.", "at_300_k_w_per_m_k": 0.139, "along_x_y_and_z_at_300_k_w_per_m_k": [0.149, 0.127, 0.141], "by_temperature_w_per_m_k": {"100 K": 0.129, "150 K": 0.135, "200 K": 0.137, "250 K": 0.138, "300 K": 0.139, "400 K": 0.14, "500 K": 0.14, "600 K": 0.14}}, "dielectric_response": {"method": "Perturbation theory in r²SCAN+rVV10 by our DFT code, on one shifted k-point, with the ions' part from the harmonic modes at Γ. One soft mode can dominate that part in a cell.", "known_error": "These weren't checked against measurements, and defect levels in a quenched cell's gap can inflate them. In 99 chalcogenide cells the electronic constant was a median 6% above that of a method in VASP, and the static one 9%. In this cell, the program warned that the k-points may be too few for this response.", "electronic_dielectric_constant": 13.4, "static_dielectric_constant": 22.5, "mean_born_charges_e": {"As": 1.23, "Se": -1.4, "Te": -0.68}}, "run_times": ["r²SCAN+rVV10 relaxation, perturbation theory with a field and Allen–Feldman sums in our DFT code (97 atoms): 1,145 s on 16 vCPUs (AMD EPYC)."]}